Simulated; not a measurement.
{"formula": "InSb(P2O7)2", "space_group": "Pna2_1", "property": "vacancy", "of": {"defect": "P vacancy", "charge": 0}, "method": {"name": "r²SCAN supercell, relaxed in a fixed cell", "program": "dft", "known_error": "In 25 pure metals the vacancy's energy was 0.3 eV from the measured one on average and up to 1.1 eV off, and five vacancies other than O's in compounds with a gap were 0.2 to 1.1 eV too low; no alloy or metallic compound was checked, and of magnetic compounds only two oxides, whose O vacancies were 0.3 and 0.9 eV too high."}, "notes": ["Only the neutral defect was calculated, though in a crystal with a gap a charged one may cost less.", "An element's sites are numbered in the order in which the structure lists them.", "The values leave out spin–orbit coupling.", "The remaining notes are on the crystal's structure and ground state.", "The gap in r²SCAN is typically 20 to 30% too narrow, by our tests."], "values": {"formation_energy_with_its_atom_put_in_its_element_eV": null, "element_as": null, "change_of_net_moment_muB": null}, "structure": {"cell": {"a": 7.955, "b": 16.154, "c": 7.999}, "sites": [["In", "4a", 0.0167, 0.1261, -0.0008], ["Sb", "4a", 0.0191, 0.3773, 0.5012], ["P", "4a", 0.0885, 0.5672, 0.6245], ["P", "4a", 0.0962, 0.8136, 0.897], ["P", "4a", 0.1064, 0.3294, 0.8858], ["P", "4a", 0.1252, 0.0753, 0.5965], ["O", "4a", 0.0053, 0.3216, 0.7183], ["O", "4a", 0.0206, 0.4101, 0.9675], ["O", "4a", 0.0194, 0.0042, 0.5418], ["O", "4a", 0.0346, 0.4244, 0.2741], ["O", "4a", 0.0547, 0.1586, 0.5108], ["O", "4a", 0.068, 0.2559, 0.9926], ["O", "4a", 0.0742, 0.7194, 0.8857], ["O", "4a", 0.1006, 0.855, 0.7317], ["O", "4a", 0.1279, 0.4746, 0.5991], ["O", "4a", 0.1428, 0.094, 0.7788], ["O", "4a", 0.1972, 0.567, 0.0174], ["O", "4a", 0.2126, 0.8519, 0.3611], ["O", "4a", 0.2433, 0.3297, 0.496], ["O", "4a", 0.2461, 0.6163, 0.637]], "relaxed_in": "r²SCAN", "starting_structure": "a calculated one from the Materials Project"}, "ground_state": {"method": "r²SCAN", "program": "dft", "energy_above_hull_meV_per_atom": 0, "magnetic_order": "none"}, "notes_on_the_results": {"notes": ["Its energy isn't settled. Of the 114 atoms over 5.0 Å away, it moves 1 by more than the 0.5 Å that is allowed. The largest such move is O's 0.59 Å, so the supercell may be too small for it, or the crystal unstable. In a supercell of 160 atoms that repeats every 11.3 Å, the calculation gave 11.40 eV for the vacancy on P3, against black P (space group Cmce; measured enthalpies usually start from red P or else from white P, which lies higher). The cell's net moment changed by 1.00 μB. A lone vacancy's energy in this crystal may be very different, so nothing here counts as a value. A learned potential (PET-OMat) gave DFT its first guess. 20 further starting structures for DFT, on two of the sites, had a new bond or two between the vacancy's anions, or one anion moved into the empty site. Those gave no clearly lower form."]}, "run_times": {"this_property": ["Choice of a supercell: 2 s on 16 vCPUs (AMD EPYC).", "The learned potential PET-OMat, relaxations of a supercell with a vacancy (159 atoms, 4 defect positions): 18 min on 16 vCPUs (AMD EPYC).", "r²SCAN relaxation in a fixed cell, 51 runs (4 k-points): from 59 s (160 atoms, 8 steps) to 5.8 min (159 atoms, spin-polarised, 12 steps) on 16 vCPUs (AMD EPYC), summing to 2.5 h.", "r²SCAN single point, 54 runs: from 25 s (80 atoms, 16 k-points) to 3.1 min (159 atoms, 4 k-points, spin-polarised) on 16 vCPUs (AMD EPYC), summing to 69 min.", "Together these used 63 vCPU-hours.", "Its runs, timed or not, include those on the perfect crystal, but not any shared ones behind its element's energy."]}}